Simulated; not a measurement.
{"formula": "WB4", "space_group": "P6_3/mmc", "property": "relaxed structure and ground state", "method": {"name": "B3LYP", "program": "dft", "in_general": "The crystal is relaxed with density functional theory in a plane-wave PAW code, using B3LYP, a hybrid functional that was fitted to molecules, with a fifth of exact exchange, with spin. DFT starts from a learned potential's guess (PET-MAD or PET-OMat) where that lies near the starting structure, and from the starting structure too where the guess goes far. A few collinear magnetic orders are tried wherever a moment survives, and the relaxation keeps the starting symmetry unless such an order lowers it. All this is at 0 K, for perfectly ordered crystals, without zero-point energy, spin–orbit coupling, a Hubbard U or long-range dispersion forces. Here r²SCAN relaxes each crystal first and searches its magnetic orders. B3LYP then relaxes it again on a coarser k-mesh, and its energy is corrected to the usual mesh by the change that r²SCAN shows between the two. In HSE06, where we tested it, that leaves an error of about 2 meV per atom in an insulator, and up to 20 in a metal. Where both functionals give a crystal no moments and a gap of over 0.15 eV, and r²SCAN shows that the coarser mesh displaces its structure, that is corrected in the same way.", "caveats": ["Two compounds called WB₄ have this group. This is the stoichiometric one, made under high pressure, and a model of the usual one, which is about WB₄.₂, is calculated apart."]}, "notes": ["B3LYP began from r²SCAN's result, and ran on a coarser k-mesh. Its energy is corrected to the usual mesh by the change that r²SCAN shows between the two, which in a metal leaves it uncertain by 5 to 20 meV per atom."], "values": {"volume_Å3_per_atom": 8.37, "density_g_per_cm3": 9.01, "formation_energy_eV_per_atom": -0.176, "band_gap_eV": 0.0, "magnetic_order": "none"}, "structure": {"cell": {"a": 2.97, "c": 10.957}, "sites": [["W", "2c", "1/3", "2/3", 0.25], ["B", "4f", "1/3", "2/3", 0.0463], ["B", "4f", "1/3", "2/3", 0.6104]], "relaxed_in": "B3LYP", "starting_structure": "a calculated one from the Open Quantum Materials Database", "before_relaxation": {"space_group": "P6_3/mmc", "cell": {"a": 2.951, "c": 10.999}, "sites": [["W", "2c", "1/3", "2/3", 0.25], ["B", "4f", "1/3", "2/3", 0.0454], ["B", "4f", "1/3", "2/3", 0.6109]]}}, "notes_on_the_results": {"notes": ["Relaxed WB₄: space group P6_3/mmc, 10 atoms in the primitive cell, 8.37 Å³ per atom, 9.01 g/cm³", "Neighbours: W has 8 B (2 at 2.23 and 6 at 2.30 Å) and 6 W at 2.97 Å. B1 has 7 B (1 at 1.72, 3 at 1.85 and 3 at 1.99 Å) and 1 W at 2.23 Å. B2 has 4 B (1 at 1.72 and 3 at 1.85 Å) and 3 W at 2.30 Å.", "Formation energy: −0.176 eV per atom, from bcc W (space group Im-3m) and α-rhombohedral B (space group R-3m).", "Magnetism: no moments. No lower state with moments came from a search in r²SCAN, or from a start with high spins in B3LYP.", "r²SCAN had relaxed the crystal to 8.26 Å³ per atom.", "Band gap (B3LYP): none, so it is a metal."]}, "run_times": {"this_calculation": ["The learned potential PET-MAD, first guess at the structure, which DFT may not use (10 atoms): 15 s on 4 vCPUs (AMD EPYC).", "r²SCAN single point, 6 runs (10 atoms): from 4 s (243 k-points) to 10 s (576 k-points, spin-polarised, light settings) on 4 vCPUs (AMD EPYC), summing to 37 s.", "r²SCAN relaxation (10 atoms, 676 k-points, 7 steps): 12 s on 4 vCPUs (AMD EPYC).", "B3LYP single point, 3 runs (10 atoms, 243 k-points): from 35 s to 84 s (spin-polarised) on 16 vCPUs, summing to 3.2 min.", "B3LYP relaxation (10 atoms, 243 k-points, 6 steps): 3.0 min on 16 vCPUs (AMD EPYC).", "Together these used 1.7 vCPU-hours."]}}